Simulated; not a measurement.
{"formula": "ScV3O9", "space_group": "C2/c", "property": "Seebeck coefficient against doping and temperature", "of": {"carriers": "holes"}, "method": {"name": "Boltzmann equation at a constant relaxation time, on HSE06's bands with spin–orbit coupling, as our own script fitted them to its levels and r²SCAN's", "program": "The DFT code and BoltzTraP2 26.3.1", "known_error": "In our only tests with gaps over 1 eV in r²SCAN, on three oxides and TiCoSb, whose gaps reach 2.2 eV, it fell short of all 14 measured coefficients, typically by a third. Our checks add no k-points between the lines that a note describes, so a value can occasionally be off by several times what they show, above all where many bands cross near an edge, as in a supercell."}, "notes": ["Each mass is that of one parabolic band with as many holes and the same conductivity or Seebeck coefficient.", "The values without an axis are for grains of all orientations side by side. In so low a symmetry the axes are the conductivity's principal ones, which are found anew at each doping and temperature.", "While one sign of carrier conducts, the coefficient depends on how the relaxation time changes with energy, and not on its length. The second set of values has scattering in proportion to the density of states, which in doped crystals missed measurements by more, nearly always falling short, and sometimes had the wrong sign.", "Doping only moves the Fermi level in the static crystal's bands, which is crude at 10²¹ per cm³. Phonon drag and polarons are left out, and whether the crystal can be so doped or so heated isn't calculated.", "The remaining notes are on the crystal's structure and ground state.", "In our tests on thirteen oxides of pentavalent V, the gap in r²SCAN was from 13% narrower than the measured one to 30% wider, and more often wider."], "caution": "Some of these results are doubtful; see the notes after them.", "structure": {"cell": {"a": 14.39, "b": 7.134, "c": 10.293, "beta": 125.99}, "sites": [["Sc", "4c", 0.25, 0.25, 0], ["V", "4e", 0, 0.4683, 0.25], ["V", "8f", 0.1172, 0.1023, 0.1774], ["O", "4a", 0, 0, 0], ["O", "8f", 0.0698, 0.3236, 0.1935], ["O", "8f", 0.0976, 0.3986, 0.9019], ["O", "8f", 0.1575, 0.0309, 0.8341], ["O", "8f", 0.2251, 0.1281, 0.1627]], "relaxed_in": "r²SCAN", "starting_structure": "a calculated one from the Alexandria database"}, "values": {"net_doping_per_cm3": [1e+18, 1e+19, 1e+20, 1e+21], "seebeck_coefficient_microvolt_per_K": {"300 K": [770, 571, 372, 171], "600 K": [818, 620, 421, 222], "900 K": [848, 649, 451, 252]}, "seebeck_coefficient_with_scattering_by_density_of_states_microvolt_per_K": {"300 K": [780, 582, 384, 188], "600 K": [821, 623, 424, 223], "900 K": [842, 644, 445, 245]}, "seebeck_coefficient_by_axis_microvolt_per_K": {"best conducting": {"300 K": [784, 586, 387, 184], "600 K": [824, 625, 426, 226], "900 K": [846, 648, 449, 249]}, "second": {"300 K": [746, 548, 349, 146], "600 K": [799, 600, 402, 204], "900 K": [837, 639, 440, 243]}, "third": {"300 K": [763, 564, 366, 169], "600 K": [829, 631, 432, 236], "900 K": [870, 672, 473, 276]}}, "conductivity_over_relaxation_time_1e18_per_ohm_m_s": {"300 K": [0.0031, 0.031, 0.31, 2.8], "600 K": [0.0024, 0.024, 0.24, 2.3], "900 K": [0.002, 0.02, 0.2, 1.9]}, "conductivity_over_relaxation_time_by_axis_1e18_per_ohm_m_s": {"best conducting": {"300 K": [0.0051, 0.051, 0.51, 4.9], "600 K": [0.0043, 0.043, 0.43, 4.2], "900 K": [0.0036, 0.036, 0.36, 3.5]}, "second": {"300 K": [0.0029, 0.029, 0.28, 2.5], "600 K": [0.0019, 0.019, 0.19, 1.7], "900 K": [0.0015, 0.015, 0.14, 1.4]}, "third": {"300 K": [0.0013, 0.013, 0.12, 1.1], "600 K": [0.001, 0.01, 0.099, 0.95], "900 K": [0.0009, 0.009, 0.089, 0.87]}}, "fermi_level_below_the_valence_band_top_eV": {"300 K": [-0.18, -0.12, -0.06, 0.01], "600 K": [-0.4, -0.29, -0.17, -0.04], "900 K": [-0.64, -0.46, -0.28, -0.1]}, "conductivity_mass_in_electron_masses": {"300 K": [9.2, 9.2, 9.2, 10], "600 K": [12, 12, 12, 12], "900 K": [14, 14, 14, 15]}, "seebeck_mass_in_electron_masses": {"300 K": [8.5, 8.5, 8.4, 7.4], "600 K": [6.2, 6.2, 6.1, 5.8], "900 K": [5.2, 5.2, 5.2, 5.0]}, "highest_power_factor_over_relaxation_time_1e10_W_per_m_K2_s": {"300 K": 8.4, "600 K": 11, "900 K": 12}, "doping_at_that_power_factor_per_cm3": {"300 K": 8e+20, "600 K": 1e+21, "900 K": 1e+21}, "seebeck_coefficient_at_that_power_factor_microvolt_per_K": {"300 K": 188, "600 K": 222, "900 K": 252}, "gap_of_these_bands_eV": 4.11}, "ground_state": {"method": "r²SCAN", "program": "dft", "energy_above_hull_meV_per_atom": 0, "magnetic_order": "none"}, "notes_on_the_results": {"notes": ["The holes are so heavy that they may hop rather than move in bands, which the calculation assumes.", "The bands are r²SCAN's, corrected by a fit to HSE06's own levels at 36 k-points. Near the edges the fit misses a point that is left out of it by about 4 meV, on average.", "The bands have a gap of 4.11 eV, against a gap of 2.98 eV in r²SCAN with spin–orbit coupling.", "Within 0.3 eV of their top, the valence bands have maxima at a point near k = (0, 0.37, 0) (2 valleys), at the zone-boundary point k = (1, 0, 0) (one valley, 0.01 eV lower), at a point near k = (0.12, 0.28, 0.28) (2 valleys, 0.16 eV lower) and at a point near k = (0.5, 0, −0.17) (2 valleys, 0.25 eV lower). Here k is in the reciprocal axes of the conventional cell. Valleys with a barrier of under 15 meV between them count as one. Where two bands cross, the interpolation can make the crossing look like a valley.", "The sums count the calculated bands' states within 1.2 eV of the band edges, with BoltzTraP2's limit on the Fermi function's argument (fd._FD_XMAX) set to 60. For the second set, our script finds the mean squared velocity at each energy in bins of 0.005 meV, on up to eight randomly shifted k-meshes.", "BoltzTraP2 interpolated the bands from 424 k-points that symmetry leaves distinct, and misses further points near the edges by about 1 meV. The crystal's lattice planes lie up to 8.3 Å apart, so each k-point near a band edge was put on a line of 16 across the zone, at right angles to those planes. As a check, the sums were repeated with lines of half as many, and with a Fourier series that is smoother from one line to the next, each time with other random shifts. That changes the given tables of Seebeck coefficients and conductivities by 3% or less, with a coefficient's size taken as at least 86 μV/K and at most 500.", "The highest power factor is sought among the dopings of 10¹⁷ to 10²¹ per cm³ that give the coefficient the carriers' own sign, and leave the Fermi level within 0.5 eV of the gap. At 600 and 900 K it is still rising at one of those limits."]}, "run_times": {"this_property": ["r²SCAN+SOC single point with band energies, 5 runs (26 atoms, 24 k-points): from 16 s (bands at 6 k-points) to 46 s (bands at 45 k-points) on 16 vCPUs (AMD EPYC), summing to 3.0 min.", "Gaussian-process model of a hybrid's correction to the bands, 3 runs: 2 s each on 4 vCPUs (AMD EPYC), summing to 6 s.", "HSE06+SOC single point with band energies, 5 runs (26 atoms, 12 k-points, bands at 6 k-points, light settings): 75 to 99 s each on 32 vCPUs (AMD EPYC), summing to 7.2 min.", "r²SCAN+SOC single point with band energies, 5 runs (26 atoms, 24 k-points): from 85 s (bands at 62 k-points) to 4.4 min (bands at 61 k-points) on 16 vCPUs (Intel Xeon), summing to 14 min.", "BoltzTraP2, band interpolation and Boltzmann transport, 3 runs (26 atoms, 25 bands): from 22 s to 26 s (both of those: 424 irreducible k-points) on 4 vCPUs (Intel Xeon), summing to 72 s.", "BoltzTraP2, band interpolation and search for valleys (26 atoms, 25 bands, 124 irreducible k-points): 3 s on 4 vCPUs (Intel Xeon).", "Together these used 8.5 vCPU-hours."]}}